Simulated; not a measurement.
{"formula": "ZnRuO4", "space_group": "P2/c", "property": "barrier to an ion's migration", "of": {"ion": "Zn", "charge": 2, "mechanism": "vacancy", "path": "the easiest that leads in all three directions"}, "method": {"name": "r²SCAN in a supercell, on paths from nudged elastic bands in the learned potential PET-OMat", "program": "The DFT code, with UPET 0.3.1 and ASE 3.30 for the paths", "known_error": ""}, "notes": ["The barrier is the least energy, above the lowest form of one isolated vacancy, at which the hops that were found join into one network in three directions. The energy to make the vacancy, its binding to other defects, and zero-point motion are left out.", "The potential's own figures and the size corrections come from structures that the learned potential PET-OMat relaxed and DFT didn't. The potential was trained on PBE, and has no notion of charge.", "Each energy has its own size correction, for the strain between the defect and its periodic copies, which the potential finds in a cell of 288 atoms. By a sum over point charges, the charge's interaction with its copies makes the barrier too high by about 1.1 eV divided by the static permittivity, which wasn't calculated.", "The search follows a limited number of forms and hops, and can miss a lower path.", "Fixed settings of the search for hops, unless a run says otherwise: BFGS relaxes the defect's forms to 0.015 eV/Å or for 150 steps, whichever comes first. Each hop is first relaxed halfway along, in up to 5 of the roomiest ways past the atoms in between. Only hops that may bear on a barrier, and a few more, get a band, by one of those ways. Another way gets one only if its middle lies below that band's top, so a lower way can be missed. A band starts with 5 to 9 images between its ends, and has springs of 1 eV/Å² and the improved tangent. FIRE moves it to 0.3 eV/Å or for 25 steps, and then, with its top image climbing and looser limits for the others, to 0.04 eV/Å or for 80 steps. A band that passes a resting place is split there. A top image that hasn't settled is then moved on its own, by BFGS. A hop is given up if its ends relax to other places, if over 0.12 eV/Å is left on its top image, or if an atom jumps over 2.2 Å between images. In a larger cell BFGS relaxes each form and saddle to 0.01 eV/Å or for 110 steps, with a saddle kept from moving along its unstable mode, or along its band if none is found. It counts as lost there if its fastest atom's distance to one of its 4 nearest neighbours changes by over 0.3 Å. Any band still running 120 minutes into the search is stopped, and so is any relaxation at 180 minutes.", "Fixed settings of the denser bands in PET-OMat: up to 12 hops that still have no saddle, and may decide the easiest path or the barrier that was asked for, get such bands from two starts, and keep the lower. Those have 7 to 35 images between their ends, whatever number the run has set, and springs of 5 eV/Å². FIRE moves them whole for up to 250 steps, and only then do their top images climb, by BFGS. They are given up 220 minutes into the search, and in this potential the search's other two limits on time are 180 minutes longer than usual.", "Fixed settings of DFT's correction of a hop: it takes up to 10 quasi-Newton steps, which start from the potential's force constants and move no atom over 0.2 Å. They end once the next is predicted to change the energy by under 0.02 eV, or 0.06 after the last that is allowed, and that change is added. A saddle whose first forces reach 0.15 eV/Å (rms) is also tested by a step off it, if any step is left.", "The remaining notes are on the crystal's structure and ground state.", "r²SCAN can choose the wrong magnetic order, or give one to a crystal that really has none."], "caution": "Some of these results are doubtful; see the notes after them.", "structure": {"cell": {"a": 4.575, "b": 5.546, "c": 5.027, "beta": 92.31}, "sites": [["Zn", "2e", 0, 0.1709, 0.25], ["Ru", "2f", 0.5, 0.6625, 0.25], ["O", "4g", 0.2374, 0.1314, 0.6033], ["O", "4g", 0.2838, 0.3869, 0.0706]], "relaxed_in": "r²SCAN", "starting_structure": "a calculated one from the Open Quantum Materials Database"}, "values": {"barrier_in_all_three_directions_eV": 1.99, "hops_calculated_in_DFT": [{"between": "two Zn sites", "length_Å": 4.43, "direction": "in the bc plane", "saddle_above_the_lowest_form_eV": 1.99}], "neighbours_of_the_moving_ion": {"at_the_limiting_saddle": "2 O at 1.79 Å", "nearest_other_atom_there": "O at 2.20 Å", "nearest_O_there_had_they_not_moved": "1.47 Å", "nearest_O_when_it_is_on_its_lattice_site": "6 at 2.01 to 2.14 Å"}, "size_correction_in_the_barrier_eV": -0.11, "by_the_learned_potential_alone": {"barrier_in_all_three_directions_eV": 2.21, "energies_along_the_limiting_hop_without_size_correction_eV": [0.0, 0.37, 1.08, 1.62, 2.13, 2.32, 2.16, 1.66, 1.1, 0.39, 0.01], "limiting_hop_bows_by_Å": 0.3}}, "ground_state": {"method": "r²SCAN", "program": "dft", "energy_above_hull_meV_per_atom": 45, "magnetic_order": "antiferromagnetic"}, "notes_on_the_results": {"notes": ["The supercell has 96 atoms and repeats every 10.7 Å, with the crystal's lattice held. The vacancy is made by removing Zn²⁺, against a uniform background charge, so no polaron goes with it. The crystal's gap is too narrow to tell whether the vacancy keeps that charge, or passes some of it to the bands.", "The path also needs 2 other kinds of hop, with lower saddles, which this calculation left to the potential.", "The supercell's net moment is 0.2 μB with the vacancy at rest, and 0.0 at the saddle. Each was started from one pattern of spins, and other states of the spins or orbitals, which weren't searched, could shift the barrier.", "On the potential's vacancy and saddle, r²SCAN found forces of 0.30 eV/Å (rms). Relaxing them in r²SCAN moved atoms by up to 0.06 Å. That took 1 step for the vacancy and 2 steps for the saddle.", "Of 8 candidate hops, the potential has a finished band for 7. With no correction for the cell's size, it has the limiting hop's top at 2.32 eV. The lowest hops that this calculation left to the potential are one of 3.15 Å in the bc plane, with its top at 1.39 eV; one of 4.57 Å along a, at 1.53 eV; one of 5.03 Å along c, at 2.65 eV. Those with no finished band include one of 6.30 Å, whose roughly relaxed middle lies at 3.81 eV.", "The easiest path, which crosses the crystal along c, takes 1.26 eV, by a calculation that rests partly on structures which only the potential relaxed.", "To the potential this lattice is squeezed, with a mean pressure of 4.8 GPa, which can shift its own values. PET-OMat takes no spins as input, and learned mostly from parallel ones.", "In the supercell the potential has 1.39 eV for the saddle that limits its own easiest path, and on the same structures, with no atom moved, a second potential, MACE-MPA-0, has 1.42 eV.", "The remaining notes are on the crystal's structure and ground state.", "In its magnetic order, a distortion strains the crystal by up to 0.2% and shifts atoms by up to 0.01 Å, which is averaged out in the structure that is given.", "Without a U, the gap in r²SCAN of a compound with moments on an open d shell can be several times too narrow.", "The ground state leaves out spin–orbit coupling, which is strong on Ru, and can change or remove the moments, and with them the order and any gap."]}, "run_times": {"this_property": ["The learned potential PET-OMat, relaxations and nudged elastic bands for a vacancy's hops, then single points of the smaller cell in MACE-MPA-0 (95 atoms, at least 7 paths, minima and saddles relaxed again with 287 atoms): 17 min on 16 vCPUs (AMD EPYC).", "The learned potential PET-OMat, finite-difference Hessian to precondition DFT's steps, 2 runs (95 atoms): 57 to 81 s each on 4 vCPUs.", "r²SCAN single point, 6 runs (95 atoms, 4 k-points, spin-polarised, charged cell): 28 to 42 s each on 16 vCPUs (AMD EPYC), summing to 3.2 min.", "Together these used 5.6 vCPU-hours."]}}